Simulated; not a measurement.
{"formula": "CdSiSb2", "space_group": "I-42d", "property": "point defect", "of": {"defect": "P on Si's site"}, "method": {"name": "HSE06 supercell at one k-point, with the atoms held where r²SCAN+rVV10 left them after a search in PBEsol, and corrected for its size", "program": "VASP 6.6.1, with our DFT code for the band gap and the permittivities, our DFT code for the step to the valence-band top, and pydefect 0.10.1 for the correction", "known_error": "Twenty donors' levels were 0.13 eV from measured ones on average, but the eight deeper than 0.1 eV were 0.3 off and the worst 1.2. Any check of this hybrid's levels against measurement, here or in the notes, used r²SCAN's step from the supercell's highest filled level to the valence-band top. None was repeated with the hybrid's own step, which is used here. That step is calculated in our DFT code, and is taken to be the same in VASP."}, "notes": ["Charges from +1 to −3 were calculated, in a supercell of 48 atoms whose images lie 11.6 Å apart. There, at one mean-value k-point, away from Γ, VASP relaxed 20 defect structures with PBEsol, and then, with r²SCAN+rVV10, the best at each charge that the defect held. A relaxation stops, often at its first step in the second functional, once it is predicted to gain under 4 meV more in the first or 8 meV in the second, and that gain is counted. One that runs out of steps may have up to 50 meV left. The size correction (after Kumagai and Oba) uses a static permittivity of 16.0.", "Only the nearest neighbours are listed, so longer bonds may be left out.", "The remaining notes are on the crystal's structure and ground state.", "Without spin–orbit coupling, a narrow gap in r²SCAN+rVV10 of a compound of Sb, Te, Hg or Tl can be too wide as well as too narrow.", "With spin–orbit coupling a gap in r²SCAN+rVV10 is usually too narrow, so it needn't be nearer the real one than the gap without."], "caution": "Some of these results are doubtful; see the notes after them.", "values": {"host_band_gap_eV": 0.94, "stable_charges": [1, 0, -1], "transition_levels": [{"charges": "+1/0", "above_valence_band_eV": 0.75, "below_conduction_band_eV": 0.19}, {"charges": "0/-1", "above_valence_band_eV": 0.8, "below_conduction_band_eV": 0.14}]}, "structure": {"cell": {"a": 6.318, "c": 11.984}, "sites": [["Cd", "4a", 0, 0, 0], ["Si", "4b", 0, 0, 0.5], ["Sb", "8d", 0.2788, 0.25, 0.125]], "relaxed_in": "r²SCAN+rVV10", "starting_structure": "a calculated one from the Alexandria database"}, "ground_state": {"method": "r²SCAN+rVV10", "program": "our DFT code", "energy_above_hull_meV_per_atom": 79, "magnetic_order": "none"}, "notes_on_the_results": {"notes": ["VASP then ran HSE06 on five of the defect's structures and on the perfect cell, with the atoms held. Those are the states that were stable in r²SCAN or might become so, and the hybrid hasn't tested any other charge. The valence-band top is the perfect cell's highest level, moved by HSE06's own step from its k-point to the true top, and the gap of 0.9 eV is HSE06's by our DFT code. These values leave out spin–orbit coupling, which narrows the ground state's gap by 0.14 eV. The step from the perfect cell's highest filled level to the valence-band top is 0.42 eV, by two HSE06 runs in our DFT code on r²SCAN+rVV10's structures: the perfect supercell at its one k-point, and the crystal's own cell on a k-mesh. Having only one k-point shifts that level, usually downwards through the exact exchange, and counting the step from it cancels that error.", "As the Fermi level rises through the gap, the defect's charge goes from +1 to 0, then −1. (+1/0) lies 0.75 eV above the valence-band top and 0.19 eV below the conduction-band bottom. (0/−1) lies 0.80 eV above the valence-band top and 0.14 eV below the conduction-band bottom.", "Counting from the valence-band top, the study from r²SCAN+rVV10's energies, in the same gap, has (+1/−1) at 0.65 eV.", "At a charge of +1, it has 4 Sb at 2.59 Å, where Si had 4 Sb at 2.59 Å. At a charge of 0, with one unpaired electron and 72% of the atoms' spin on four Sb and one P, it has 4 Sb at 2.63 Å, where Si had 4 Sb at 2.59 Å. At a charge of −1, it has 3 Sb at 2.54 to 2.59 Å, where Si had 4 Sb at 2.59 Å (of which 1 Sb is now 3.81 Å away), and lies 1.6 Å off the site.", "The charge 0 is stable by only 0.03 eV, which is within this method's error, so it may not be stable at all."]}, "run_times": {"this_property": ["Our DFT code, r²SCAN single point, 2 runs (8 atoms): 6 s (36 k-points) and 9 s (200 k-points) on 4 vCPUs (AMD EPYC).", "Our DFT code, r²SCAN single point with band energies, 2 runs (8 atoms, 5×5×5 k-mesh): 9 s (bands at 3 k-points) and 19 s (bands at 61 k-points) on 4 vCPUs (AMD EPYC).", "Our DFT code, HSE06 single point with band energies (8 atoms, 75 k-points, bands at 2 k-points): 62 s on 16 vCPUs (AMD EPYC).", "Our DFT code, r²SCAN single point with band energies (8 atoms, 75 k-points, bands at 4 k-points): 15 s on 4 vCPUs (Intel Xeon).", "Our DFT code, r²SCAN DFPT Γ-point phonons, permittivity and Born charges with their ground state (8 atoms, 200 k-points, further k-points of its own for the field's response): 1.9 min on 16 vCPUs (Intel Xeon).", "pydefect, finite-size charge corrections, 25 runs: 2 to 3 s each on 4 vCPUs (AMD EPYC), summing to 66 s.", "Our DFT code, HSE06 single point of the perfect supercell for the step to the valence-band top (48 atoms, 1 k-point): 27 s on 16 vCPUs (Intel Xeon).", "Our DFT code, HSE06 single point with band edges for the step to the valence-band top (8 atoms, 125 k-points): 28 s on 16 vCPUs (Intel Xeon).", "Its runs, timed or not, include those on the perfect crystal, and the semilocal search for the defect's structures."]}}